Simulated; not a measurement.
{"reaction": "[Hf(OH)₂(H₂O)₆]²⁺ + C₇H₆O₃ ⇌ [Hf(C₇H₄O₃)(H₂O)₆]²⁺ + 2 H₂O", "what": "Exchange of hydroxide, oxide or water for C₇H₆O₃, to give Hf(IV) with 1 × salicylate, at a net charge of +2", "ligand": {"name": "salicylate", "as_a_neutral_molecule": "C₇H₆O₃", "SMILES_without_its_movable_protons,_and_with_its_donors_numbered": "[O-:1]c1ccccc1C([O-:2])=[O:3]"}, "about": "An equilibrium in water at 25 °C and infinite dilution, of the sort that decides what wet etches, cleans and polishes dissolve and keep in solution. A complex here has one central atom, and is given in its lowest form found, with whatever number of bound waters that has. Ions and ligands are crossed to fill series, so many of these species would really precipitate, polymerise or react further, or form too slowly to be seen, and none of that is considered.", "series": ["Exchange of hydroxide, oxide or water for C₇H₆O₃, to give M(IV) with 1 × salicylate, at a net charge of +2", "Exchange of hydroxide, oxide or water for L, with a charge of 0, to give Hf(IV) with 1 × L, at a net charge of +2", "Exchange of hydroxide, oxide or water for C₇H₆O₃, to give Hf(IV) with n × salicylate, at a net charge of +2", "Exchange of hydroxide, oxide or water for C₇H₆O₃, to give Hf(IV) with 1 × salicylate, at a net charge of q"], "method": {"solvent": "There are two models of the water, both inside a continuum. The fuller one gives each solute 12 explicit outer waters, beyond any that are bound to its centre. The other has no outer waters. The continuum has no hydrogen bonds, and hydrates small or highly charged ions too weakly, so without outer waters a reaction that neutralises charge is often too favourable by many powers of ten.", "structures": "The learned potential OrbMol-v2, with a cheap continuum and corrections from DFT, searched the number of bound waters, the donors, the protons' places, the shape and the conformation. The lowest forms were then relaxed in B3LYP-D4 by PySCF, in C-PCM water with SMD's radii, with def2-SVP on H to F, def2-TZVP on heavier atoms (less the main groups' f functions), and diffuse functions on N, chalcogens and halogens. They were ranked by their free energy in ωB97M-V, the main method, less 8 kJ/mol for each bound water, which is our estimate of its gain from outer waters. The lowest was given outer waters, as were any close second and any likely form with one or two more bound waters, which may last only among outer ones. The lowest of those was then taken, by that method and the potential's vibrations, or by DFT's own where those were in doubt. It's used in every method. The model with no outer waters uses the form from which that cluster was begun, which needn't be its own lowest. Except under its clusters, a species is described below as it is with no outer waters.", "outer_waters": "The learned potential searched about 250 arrangements of the outer waters on that form, and B3LYP-D4 relaxed the whole of the likeliest cluster in which the solute keeps its protons and ligands. Its vibrations are from one-sided differences of DFT's forces, less the potential's estimate of their anharmonic error. A solute X has the chemical potential of X(H₂O)₁₂, less that of (H₂O)₁₂ at a twelfth of the liquid's concentration. One minimum so stands for the liquid's many arrangements. Bound waters may come off as it relaxes, which leaves more than 12 outer ones, and those further ones are subtracted at water's own chemical potential. The solute's conformation isn't searched again among the waters, so it may keep an inner hydrogen bond that they would really open. A free ligand, or an ion with only water's ligands, usually has the mean of two or three independent searches. Any CCSD(T) value with outer waters is ωB97M-V's, plus what CCSD(T) changes in the reaction without them, in which each proton is for this counted as H₃O⁺ less H₂O. There is none if a species has another form among the waters.", "free_energies": "All methods share the terms for nuclear motion: a rigid rotor with B3LYP-D4's unscaled harmonic vibrations, from differences of its forces, with Grimme's free-rotor entropy for modes under about 100 cm⁻¹. Small imaginary wavenumbers, which waters' nearly free turns often give, count as real. The terms include the spin's multiplicity and the symmetry number, which for a complex and its clusters is that of its donors on the nearest ideal polyhedron, halved if it's chiral and its ligand isn't. A linear complex has the whole molecule's, if that is larger. Other forms, conformers and orbital degeneracy aren't counted. Solutes are at 1 mol/L, and water is the pure liquid.", "stand_ins": "So it searched again, with a closed-shell element standing in for the centre, for the outer waters of [Hf(OH)₂(H₂O)₆]²⁺, and for the outer waters of [Hf(C₇H₄O₃)(H₂O)₆]²⁺. DFT relaxed both results with the real element, and the second was taken if it was clearly lower or a new form.", "energies": "Final energies are single points by PySCF, in the def2-TZVPD basis with density fitting, in SMD's continuum of water at 25 °C, with SMD18's radii for Br and I and at least 2 Å for each metal. Elements past Kr have def2's scalar-relativistic core potentials, and there is no other relativity, no spin–orbit coupling and no counterpoise correction. The second continuum is C-PCM, with 1.2 times the van der Waals radii (1.32 Å for H, and at least 2.4 Å for metals) and no surface tensions. The values in a vacuum are on the same structures. There most ions with two or more negative charges don't bind their last electrons, which only the basis holds in.", "water": "With outer waters, a water molecule's chemical potential is the step from (H₂O)₁₂ to (H₂O)₁₃, by the means of about 16 searches of each. Without them, it's that of one molecule in the continuum, at 55.34 mol/L.", "properties": "Charges, spins and Wiberg's bond orders are of ωB97M-V's orbitals in SMD, in intrinsic atomic orbitals that are built on the free atoms' Hartree–Fock orbitals. The frontier levels are that calculation's too, where the lowest empty one is often a diffuse state, and the dipole is about the centre of mass.", "tests": "Of 464 species that were searched again with twice the starts, 13 came out over 14 kJ/mol lower with outer waters, which is 2.5 powers of ten in a constant, and 13 as much higher. The largest fall was 25 kJ/mol. Of 925 searches of outer waters on ions that had several, 1 ended over 25 kJ/mol above their middle one, or the lower of two. Such a stray is left out, but wouldn't be noticed in a complex with a ligand, which nearly always has only one. In 189 reactions with no outer waters, ωB97M-V/def2-QZVPPD was 2.9 kJ/mol from the main method on average (4.2% of their free energies' mean size). In 189 reactions with no outer waters, ωB97M-V by Psi4 was 0.9 kJ/mol from the main method on average (1.3% of their free energies' mean size).", "runs": "The runs below include those on rival forms, whose warnings needn't apply to the forms that are used."}, "results": [{"model": "with 12 outer waters", "equation": "[Hf(OH)₂(H₂O)₆]²⁺ + C₇H₆O₃ ⇌ [Hf(C₇H₄O₃)(H₂O)₆]²⁺ + 2 H₂O", "known_error": "We found too few measured constants of this sort to check it. As a rough guide, this is the check of our binding constants. Against 553 binding constants that were measured, or follow from measured constants, ωB97M-V's values with 12 outer waters were 2.5 powers of ten off on average (50% of their mean size), with a mean error of +1.8.", "scatter": "Independent searches of one solute's outer waters scatter by about 6 kJ/mol, which here is a standard deviation of about 1.4 in the value.", "log₁₀ K of exchange": {"ωB97M-V": 10.2, "PBE0-D3(BJ)": 9.8, "r²SCAN-D4": 8.6}, "agreement": "The 3 methods agree in sign, and span 1.6, or 16% of ωB97M-V's value. They share the structures and the model of the water, whose errors aren't in that spread."}, {"model": "with no outer waters", "equation": "[Hf(OH)₂(H₂O)₆]²⁺ + C₇H₆O₃ ⇌ [Hf(C₇H₄O₃)(H₂O)₆]²⁺ + 2 H₂O", "known_error": "We found too few measured constants of this sort to check it. As a rough guide, this is the check of our binding constants. Against 553 binding constants that were measured, or follow from measured constants, ωB97M-V's values with no outer waters were 9.3 powers of ten off on average (185% of their mean size), with a mean error of +9.3.", "log₁₀ K of exchange": {"ωB97M-V": 5.3, "PBE0-D3(BJ)": 5.3, "r²SCAN-D4": 3.9, "LC-ωPBE-D3(BJ)": 6.3}, "agreement": "The 4 methods agree in sign, and span 2.4, or 45% of ωB97M-V's value. They share the structures and the model of the water, whose errors aren't in that spread.", "in_another_continuum": {"ωB97M-V in C-PCM": 1.8}}], "free_energy's_parts_kJ_per_mol": {"ωB97M-V energy in a vacuum": 72.4, "ωB97M-V SMD solvation": -91.5, "B3LYP-D4 nuclear motion, with spin and symmetry": -11.0, "total with no outer waters": -30.0, "ωB97M-V change to the model with outer waters": -28.0, "total with 12 outer waters": -58.0}, "species": [{"species": "[Hf(OH)₂(H₂O)₆]²⁺", "spin": "singlet", "coordination_number": 8, "shape": "dodecahedral", "bonds_to_the_centre": [{"donor": "OH", "B3LYP-D4_lengths_Å": [2.014, 2.015], "ωB97M-V_bond_orders": [0.83, 0.83]}, {"donor": "H₂O", "B3LYP-D4_lengths_Å": [2.299, 2.301, 2.313, 2.314, 2.368, 2.37], "ωB97M-V_bond_orders": [0.34, 0.34, 0.34, 0.34, 0.3, 0.3]}], "ωB97M-V_charges_e": {"Hf": 1.75, "H₂O, on average": 0.2, "OH, on average": -0.47}, "most_positive_proton": {"on": "O", "ωB97M-V_charge_e": 0.444, "B3LYP-D4_bond_length_Å": 0.971}, "ωB97M-V_levels_eV": {"highest filled": -10.858, "lowest empty": 0.367}, "ωB97M-V_dipole_D": 13.22, "ωB97M-V_SMD_solvation_energy_kJ_per_mol": -984.5, "B3LYP-D4_zero_point_energy_kJ_per_mol": 460.3, "symmetry_number": 1.0, "searched": {"relaxations by the learned potential": 264, "constitutions ranked by DFT": 10, "forms that DFT began to relax": 6}, "other_forms": [{"form": "[Hf(OH)₂(H₂O)₅]²⁺", "spin": "singlet", "shape": "pentagonal bipyramidal", "donors": {"H₂O": 5, "OH": 2}, "free_energy_above_it_with_no_outer_waters_kJ_per_mol": {"ωB97M-V": -10.1, "PBE0-D3(BJ)": -17.0, "r²SCAN-D4": -9.5, "LC-ωPBE-D3(BJ)": -16.7}}, {"form": "[Hf(OH)₂(H₂O)₄]²⁺", "spin": "singlet", "shape": "octahedral", "donors": {"OH": 2, "H₂O": 4}, "free_energy_above_it_with_no_outer_waters_kJ_per_mol": {"ωB97M-V": -8.2, "PBE0-D3(BJ)": -18.9, "r²SCAN-D4": -3.6, "LC-ωPBE-D3(BJ)": -21.2}}], "forms_compared_with_outer_waters": {"about": "Each is from its own search, and as DFT left it. Their free energies are by ωB97M-V and the learned potential's vibrations, and are unsure by about 10 kJ/mol. ", "forms": [{"form": "[Hf(OH)₂(H₂O)₆]²⁺", "spin": "singlet", "shape": "dodecahedral", "donors": {"H₂O": 6, "OH": 2}, "free_energy_kJ_per_mol": 0}, {"form": "[Hf(OH)₂(H₂O)₅]²⁺", "spin": "singlet", "shape": "capped trigonal prismatic", "donors": {"H₂O": 5, "OH": 2}, "free_energy_kJ_per_mol": 2}]}, "its_clusters_with_outer_waters": [{"hydrogen_bonds_given_to_the_outer_waters": 8, "hydrogen_bonds_taken_from_them": 2, "ωB97M-V_charge_on_them_e": 0.48, "B3LYP-D4_bonds_to_the_centre_Å": {"OH": [2.056, 2.064], "H₂O": [2.227, 2.276, 2.305, 2.316, 2.347, 2.364]}, "ωB97M-V_chemical_potential_less_that_with_no_outer_waters_kJ_per_mol": -42.9}, {"hydrogen_bonds_given_to_the_outer_waters": 10, "hydrogen_bonds_taken_from_them": 3, "ωB97M-V_charge_on_them_e": 0.54, "B3LYP-D4_bonds_to_the_centre_Å": {"OH": [2.065, 2.069], "H₂O": [2.242, 2.246, 2.3, 2.319, 2.34, 2.371]}, "ωB97M-V_chemical_potential_less_that_with_no_outer_waters_kJ_per_mol": -46.0}]}, {"species": "C₇H₆O₃", "spin": "singlet", "the_ligands'_movable_protons_are_on": {"phenolic O": 1, "carboxyl O": 1}, "most_positive_proton": {"on": "O", "ωB97M-V_charge_e": 0.435, "B3LYP-D4_bond_length_Å": 0.976}, "ωB97M-V_most_negative_donor's_charge_e": -0.59, "ωB97M-V_levels_eV": {"highest filled": -8.823, "lowest empty": 0.393}, "ωB97M-V_dipole_D": 3.48, "ωB97M-V_SMD_solvation_energy_kJ_per_mol": -26.5, "B3LYP-D4_zero_point_energy_kJ_per_mol": 313.2, "symmetry_number": 1, "searched": {"relaxations by the learned potential": 176, "constitutions ranked by DFT": 2, "forms that DFT began to relax": 3}, "its_clusters_with_outer_waters": [{"hydrogen_bonds_given_to_the_outer_waters": 1, "hydrogen_bonds_taken_from_them": 3, "ωB97M-V_charge_on_them_e": -0.01, "ωB97M-V_chemical_potential_less_that_with_no_outer_waters_kJ_per_mol": 15.4}, {"hydrogen_bonds_given_to_the_outer_waters": 1, "hydrogen_bonds_taken_from_them": 3, "ωB97M-V_charge_on_them_e": 0.0, "ωB97M-V_chemical_potential_less_that_with_no_outer_waters_kJ_per_mol": 11.0}, {"hydrogen_bonds_given_to_the_outer_waters": 1, "hydrogen_bonds_taken_from_them": 4, "ωB97M-V_charge_on_them_e": -0.02, "ωB97M-V_chemical_potential_less_that_with_no_outer_waters_kJ_per_mol": 16.0}]}, {"species": "[Hf(C₇H₄O₃)(H₂O)₆]²⁺", "spin": "singlet", "coordination_number": 8, "shape": "square antiprismatic", "bonds_to_the_centre": [{"donor": "phenolic O of C₇H₄O₃", "B3LYP-D4_lengths_Å": [2.018], "ωB97M-V_bond_orders": [0.75]}, {"donor": "carboxyl O of C₇H₄O₃", "B3LYP-D4_lengths_Å": [2.091], "ωB97M-V_bond_orders": [0.6]}, {"donor": "H₂O", "B3LYP-D4_lengths_Å": [2.243, 2.281, 2.287, 2.288, 2.289, 2.346], "ωB97M-V_bond_orders": [0.4, 0.37, 0.36, 0.35, 0.36, 0.31]}], "ωB97M-V_charges_e": {"Hf": 1.79, "C₇H₄O₃": -1.1, "H₂O, on average": 0.22}, "most_positive_proton": {"on": "O", "ωB97M-V_charge_e": 0.45, "B3LYP-D4_bond_length_Å": 0.972}, "ωB97M-V_levels_eV": {"highest filled": -8.657, "lowest empty": 0.335}, "ωB97M-V_dipole_D": 27.63, "ωB97M-V_SMD_solvation_energy_kJ_per_mol": -1040.9, "B3LYP-D4_zero_point_energy_kJ_per_mol": 648.8, "symmetry_number": 0.5, "searched": {"relaxations by the learned potential": 220, "constitutions ranked by DFT": 32, "forms that DFT began to relax": 9}, "other_forms": [{"form": "[Hf(C₇H₅O₃)(OH)(H₂O)₅]²⁺", "spin": "singlet", "shape": "dodecahedral", "donors": {"carboxyl O of C₇H₅O₃": 2, "H₂O": 5, "OH": 1}, "the_ligands'_movable_protons_are_on": {"phenolic O": 1}, "free_energy_above_it_with_no_outer_waters_kJ_per_mol": {"ωB97M-V": 0.1, "PBE0-D3(BJ)": -0.8, "r²SCAN-D4": -3.4, "LC-ωPBE-D3(BJ)": 1.2}}, {"form": "[Hf(C₇H₅O₃)(OH)(H₂O)₄]²⁺", "spin": "singlet", "shape": "pentagonal bipyramidal", "donors": {"phenolic O of C₇H₅O₃": 1, "carboxyl O of C₇H₅O₃": 1, "H₂O": 4, "OH": 1}, "the_ligands'_movable_protons_are_on": {"carboxyl O": 1}, "free_energy_above_it_with_no_outer_waters_kJ_per_mol": {"ωB97M-V": -6.7, "PBE0-D3(BJ)": -14.6, "r²SCAN-D4": -9.9, "LC-ωPBE-D3(BJ)": -9.9}}], "B3LYP-D4_harmonic_wavenumbers_cm⁻¹": "63i 36 52 65 74 104 120 128 142 147 156 174 176 190 206 214 221 225 228 240 252 259 272 276 292 302 307 316 326 330 349 368 378 387 408 411 425 438 445 456 546 591 611 618 628 640 646 658 679 717 722 784 826 859 899 904 996 1027 1054 1114 1148 1166 1255 1271 1356 1368 1486 1496 1543 1574 1591 1594 1595 1611 1620 1624 1655 3182 3195 3201 3212 3729 3730 3731 3732 3734 3738 3805 3807 3808 3810 3812 3813", "B3LYP-D4_atoms_Å": "Hf 0.000 0.000 0.000; O 1.555 1.070 -0.712; C 2.322 1.048 -1.805; C 3.552 1.734 -1.771; C 4.385 1.753 -2.885; C 4.009 1.092 -4.065; C 2.793 0.421 -4.109; C 1.933 0.379 -2.994; C 0.641 -0.351 -3.109; O -0.072 -0.516 -2.025; O 0.247 -0.799 -4.194; H 3.832 2.249 -0.849; H 5.337 2.289 -2.836; H 4.663 1.105 -4.940; H 2.484 -0.096 -5.020; O -1.430 -0.031 1.860; O 1.492 -1.730 -0.139; O -0.180 2.103 0.879; O -1.877 0.928 -0.803; O -1.238 -1.924 -0.035; O 1.213 -0.216 1.920; H 1.037 0.415 2.638; H 1.539 -2.199 -0.989; H -2.387 0.036 1.700; H -0.510 2.203 1.788; H -2.400 0.430 -1.454; H -2.183 -1.873 0.188; H 2.180 -0.265 1.829; H -1.179 -2.434 -0.861; H -1.315 -0.765 2.487; H 1.474 -2.416 0.550; H 0.634 2.628 0.806; H -2.498 1.427 -0.246", "forms_compared_with_outer_waters": {"about": "Each is from its own search, and as DFT left it. Their free energies are by ωB97M-V and the learned potential's vibrations, and are unsure by about 10 kJ/mol. ", "forms": [{"form": "[Hf(C₇H₄O₃)(H₂O)₆]²⁺", "spin": "singlet", "shape": "square antiprismatic", "donors": {"phenolic O of C₇H₄O₃": 1, "carboxyl O of C₇H₄O₃": 1, "H₂O": 6}, "free_energy_kJ_per_mol": 0}, {"form": "[Hf(C₇H₅O₃)(OH)(H₂O)₅]²⁺", "spin": "singlet", "shape": "dodecahedral", "donors": {"carboxyl O of C₇H₅O₃": 2, "H₂O": 5, "OH": 1}, "the_ligands'_movable_protons_are_on": {"phenolic O": 1}, "free_energy_kJ_per_mol": 55}]}, "its_clusters_with_outer_waters": [{"hydrogen_bonds_given_to_the_outer_waters": 12, "hydrogen_bonds_taken_from_them": 3, "ωB97M-V_charge_on_them_e": 0.74, "B3LYP-D4_bonds_to_the_centre_Å": {"phenolic O of C₇H₄O₃": [2.084], "carboxyl O of C₇H₄O₃": [2.148], "H₂O": [2.211, 2.23, 2.252, 2.302, 2.305, 2.31]}, "ωB97M-V_chemical_potential_less_that_with_no_outer_waters_kJ_per_mol": -76.4}], "the_first_cluster's_B3LYP-D4_atoms_Å": "Hf 0.000 0.000 0.000; O 1.711 0.853 -0.829; C 2.513 0.437 -1.812; C 3.893 0.717 -1.724; C 4.768 0.306 -2.726; C 4.289 -0.382 -3.852; C 2.926 -0.636 -3.962; C 2.024 -0.242 -2.957; C 0.574 -0.515 -3.124; O -0.198 -0.426 -2.096; O 0.120 -0.831 -4.247; H 4.255 1.270 -0.854; H 5.835 0.525 -2.631; H 4.976 -0.707 -4.636; H 2.534 -1.159 -4.836; O -1.211 0.066 1.966; O 1.089 -1.914 -0.199; O 0.061 2.104 0.938; O -1.708 1.221 -0.753; O -1.629 -1.623 -0.086; O 1.369 -0.321 1.759; H 1.352 0.356 2.475; H 1.030 -2.508 -1.001; H -2.088 0.528 1.888; H 0.427 2.146 1.852; H -2.284 0.856 -1.477; H -2.572 -1.312 -0.030; H 2.323 -0.537 1.570; H -1.620 -2.258 -0.853; H -1.370 -0.818 2.362; H 1.184 -2.514 0.594; H 0.537 2.794 0.411; H -2.330 1.527 -0.047; O -5.049 3.121 2.679; H -4.960 4.038 2.374; H -4.860 3.162 3.630; O -2.414 -1.586 -4.129; H -1.466 -1.280 -4.254; H -2.753 -1.820 -5.005; O 1.551 3.610 -0.750; H 2.314 4.043 -0.337; H 1.836 2.683 -0.909; O -3.435 1.373 1.320; H -4.017 2.001 1.811; H -3.996 0.664 0.939; O 3.936 -0.916 1.280; H 4.155 -0.649 0.372; H 4.054 -1.880 1.285; O 1.148 1.809 3.445; H 0.569 1.778 4.224; H 1.940 2.295 3.726; O -4.213 -0.805 -0.141; H -4.907 -1.481 -0.140; H -4.161 -0.457 -1.065; O -3.503 0.279 -2.526; H -3.168 -0.377 -3.193; H -3.997 0.949 -3.022; O -1.782 -3.328 -2.166; H -2.118 -2.795 -2.933; H -2.390 -4.075 -2.063; O 0.922 -3.637 -2.203; H -0.059 -3.616 -2.321; H 1.292 -3.333 -3.046; O -1.355 -2.670 2.463; H -1.571 -2.572 1.509; H -2.078 -3.185 2.851; O 1.181 -3.584 1.883; H 1.822 -3.319 2.559; H 0.299 -3.348 2.256"}], "run_times": ["a search by a learned potential (OrbMol-v2, with a cheap continuum), with single points by B3LYP-D4 in C-PCM water in PySCF, 3 runs (3 to 23 atoms): 18 to 310 s each on 8 vCPUs (AMD EPYC).", "relaxation of the likeliest forms by B3LYP-D4 in C-PCM water, in PySCF, 2 runs (16 to 23 atoms): 195 to 755 s each on 8 vCPUs (AMD EPYC).", "a search by a learned potential (OrbMol-v2, with a cheap continuum), with single points and forces by B3LYP-D4 in C-PCM water in PySCF (26 atoms): 287 s on 8 vCPUs (AMD EPYC).", "relaxation of the likeliest forms by B3LYP-D4 in C-PCM water, in PySCF (3 atoms): 17 s on 4 vCPUs (AMD EPYC).", "vibrations by B3LYP-D4 in C-PCM water, in PySCF (3 atoms): 5 s on 4 vCPUs (AMD EPYC).", "def2-TZVPD single points in PySCF, in four functionals in SMD water, and in ωB97M-V also in C-PCM and a vacuum, 6 runs (3 to 23 atoms): 11 to 633 s each on 4 vCPUs (AMD EPYC).", "vibrations by B3LYP-D4 in C-PCM water, in PySCF, 5 runs (16 to 30 atoms): 162 to 1,832 s each on 16 vCPUs (AMD EPYC, Intel Xeon).", "a search of outer waters by a learned potential (OrbMol-v2, with a cheap continuum), 9 runs (52 to 69 atoms): 559 to 2,080 s each on 32 vCPUs (AMD EPYC, Intel Xeon).", "relaxation with outer waters by B3LYP-D4 in C-PCM water, in PySCF, 11 runs (52 to 59 atoms): 455 to 1,274 s each on 16 vCPUs (AMD EPYC, Intel Xeon).", "a search of outer waters by a learned potential (OrbMol-v2, with a cheap continuum), with a closed-shell stand-in for the centre, 6 runs (56 to 69 atoms): 1,150 to 2,528 s each on 32 vCPUs (AMD EPYC, Intel Xeon).", "def2-TZVPD single points in PySCF, in three functionals in SMD water, 5 runs (52 to 56 atoms): 1,253 to 1,495 s each on 16 vCPUs (AMD EPYC, Intel Xeon).", "def2-TZVPD single points in PySCF, in three functionals in SMD water, 2 runs (59 atoms): 909 to 1,282 s each on 32 vCPUs (AMD EPYC, Intel Xeon).", "vibrations with outer waters by B3LYP-D4 in C-PCM water, in PySCF, 17 runs (52 to 69 atoms): 1,557 to 6,016 s each on 32 vCPUs (AMD EPYC, Intel Xeon).", "a search by a learned potential (OrbMol-v2, with a cheap continuum), with single points and forces by B3LYP-D4 in C-PCM water in PySCF (36 atoms): 1,503 s on 16 vCPUs (AMD EPYC).", "relaxation of the likeliest forms by B3LYP-D4 in C-PCM water, in PySCF (36 atoms): 3,043 s on 16 vCPUs (AMD EPYC).", "def2-TZVPD single points in PySCF, in four functionals in SMD water, and in ωB97M-V also in C-PCM and a vacuum, 4 runs (30 to 33 atoms): 1,045 to 1,613 s each on 8 vCPUs (AMD EPYC, Intel Xeon).", "vibrations by B3LYP-D4 in C-PCM water, in PySCF, 2 runs (33 atoms): 1,178 to 1,310 s each on 32 vCPUs (AMD EPYC).", "relaxation with outer waters by B3LYP-D4 in C-PCM water, in PySCF, 4 runs (69 atoms): 1,598 to 2,429 s each on 32 vCPUs (AMD EPYC, Intel Xeon).", "def2-TZVPD single points in PySCF, in three functionals in SMD water, 2 runs (69 atoms): 1,583 to 1,835 s each on 60 vCPUs (Intel Xeon)."]}